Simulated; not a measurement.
{"formula": "CsLiB2Br8", "space_group": "R-3", "property": "effective masses", "method": {"name": "r²SCAN+rVV10 without spin–orbit coupling or phonons, as the bare bands' conductivity masses, averaged over each edge's carriers at 300 K", "program": "The DFT code and BoltzTraP2 26.3.1", "known_error": "We have no test on bands as narrow as its holes', whose masses depend strongly on the functional, and whose real carriers often hop as small polarons, while in our tests the electrons' masses of 12 semiconductors were 8% off HSE06's."}, "notes": ["A carrier's mass is the harmonic mean over directions.", "The distance to the next band is the least at one k-point, among the states within 0.1 eV of the edge.", "Coordinates of k are in the reciprocal axes of the conventional cell.", "The remaining notes are on the crystal's structure and ground state.", "The gap of a halide in r²SCAN+rVV10 is typically 25 to 35% too narrow, by our tests."], "values": {"electron_mass_mₑ": 1.6, "electron_masses_by_direction_mₑ": {"in the ab plane": 1.1, "along c": 26}, "electron_density_of_states_mass_mₑ": 6.0, "effective_density_of_conduction_states_at_300_K_per_cm3": 3.7e+20, "conduction_bottom_at": "near k = (0.63, −0.29, 0.77)", "distance_to_the_next_conduction_band_eV": 0.0, "hole_mass_mₑ": 5.1, "hole_masses_by_direction_mₑ": {"in the ab plane": 5.7, "along c": 4.3}, "hole_density_of_states_mass_mₑ": 15, "effective_density_of_valence_states_at_300_K_per_cm3": 1.4e+21, "valence_top_at": "near k = (0.58, −0.39, 0.78)", "distance_to_the_next_valence_band_eV": 0.0}, "structure": {"cell": {"a": 6.397, "c": 27.923}, "sites": [["Cs", "3a", 0, 0, 0], ["Li", "3b", 0, 0, 0.5], ["B", "6c", 0, 0, 0.2483], ["Br", "6c", 0, 0, 0.3206], ["Br", "18f", -0.001, 0.3007, 0.2252]], "relaxed_in": "r²SCAN+rVV10", "starting_structure": "a calculated one from the Alexandria database"}, "ground_state": {"method": "r²SCAN+rVV10", "program": "dft", "energy_above_hull_meV_per_atom": 15, "magnetic_order": "none"}, "run_times": {"this_property": ["r²SCAN+rVV10 single point with band energies, 6 runs (12 atoms, 32 k-points): from 4 s (bands at 35 k-points) to 19 s (bands at 320 k-points) on 16 vCPUs, summing to 72 s.", "r²SCAN+rVV10 single point with band energies (12 atoms, 32 k-points, bands at 2 k-points): 8 s on 4 vCPUs (Intel Xeon).", "BoltzTraP2, band interpolation and Boltzmann transport (12 atoms, 9 bands, 592 irreducible k-points): 25 s on 4 vCPUs (AMD EPYC).", "Together these used 21 vCPU-minutes."]}}